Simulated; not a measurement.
{"formula": "CuMg3Sn2S8", "space_group": "Imm2", "property": "magnetic ground state among collinear orders", "method": {"name": "r²SCAN", "program": "dft", "known_error": "On metals with no moment on V to Ni or in an f shell in our tests, it told rightly whether a magnet has a net moment or is an antiferromagnet in 4 of 7, gave moments to 7 of 18 that have no magnetic order, and made weak magnets' moments several times too large. Its competing phases and elements may have used one too. Put on one zero, their energies agreed within 0.13 meV per atom in nine of ten, but about one magnetic run in fifty ended in another state."}, "notes": ["The moments are spins alone, and a site's is that within a sphere whose radius is about 0.4 of its atom's shortest bond.", "A label such as S2 counts that element's sites, in the structure's order.", "The values with spin–orbit coupling rest on a further run, with no atom moved and the spins started along c. All the others leave it out.", "r²SCAN can give a metal moments that are too large, or that the real one lacks, and can choose the wrong order."], "caution": "Some of these results are doubtful; see the notes after them.", "values": {"magnetic_order": "ferromagnetic", "kind_of_order_is_decided_in_this_method": true, "net_moment_μB_per_formula_unit": 0.99, "magnetisation_T": 0.04, "site_moments_μB": {"Cu": 0.33, "S2": 0.09, "S4": 0.12}, "spin_polarisation_at_fermi_level_percent": -82, "with_spin_orbit": {"sizes_of_spin_moments_μB": {"Cu": 0.33}, "net_spin_moment_μB_per_formula_unit": 0.98}, "without_it_on_the_same_k_points": {"sizes_of_spin_moments_μB": {"Cu": 0.33}, "net_spin_moment_μB_per_formula_unit": 0.99}, "list_of_orders": [{"order": "parallel spins", "energy_meV_per_magnetic_atom": 0}, {"order": "spins opposed in none of the Cu–Cu pairs at 7.38 Å and 1/4 at 7.43 Å", "energy_meV_per_magnetic_atom": 18.8}, {"order": "spins opposed in none of the Cu–Cu pairs at 7.38 Å and half at 7.43 Å (0.2 μB on Cu)", "energy_meV_per_magnetic_atom": 25}, {"order": "spins opposed in all of the Cu–Cu pairs at 7.38 Å and half at 7.43 Å (0.2 μB on Cu)", "energy_meV_per_magnetic_atom": 28}]}, "structure": {"cell": {"a": 7.375, "b": 7.531, "c": 10.474}, "sites": [["Cu", "2a", 0, 0, 0], ["Mg", "2b", 0, 0.5, 0.2823], ["Mg", "4c", 0.2503, 0, 0.3897], ["Sn", "4d", 0, 0.2502, 0.6402], ["S", "4c", 0.24, 0, 0.6346], ["S", "4c", 0.2524, 0, 0.1409], ["S", "4d", 0, 0.23, 0.4017], ["S", "4d", 0, 0.2585, 0.8821]], "relaxed_in": "r²SCAN", "starting_structure": "a calculated one from the Materials Project"}, "ground_state": {"method": "r²SCAN", "program": "dft", "energy_above_hull_meV_per_atom": 64}, "notes_on_the_results": {"notes": ["By their coarse meshes of k-points, the list's energies can be several meV off.", "The polarisation is averaged over about 0.1 eV, and is negative since it favours the minority spin.", "This is the lowest state found from six collinear starts. The list's distances and energies, per Cu, are from rougher runs with fewer k-points, on the structure relaxed from parallel spins. With the two compared states relaxed and with the full k-points, the best other state of short period lies 20 meV per Cu higher. An order that turns over less often, as with two layers up and two down, lies closer to parallel spins, at +18.7 meV per Cu with the full k-points, but isn't counted as the best other state. The list leaves out further states, from +29 up.", "The ground state's Fermi level lies about 0.3 eV below a gap of about 0.6 eV, with 1 hole between them for every 14 atoms. The majority spin has a gap of 0.97 eV, with the Fermi level within 0.05 eV of its lower edge."]}}